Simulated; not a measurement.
{"material": "amorphous La₀.₆Zr₀.₄O₁.₇ on SiGe₃", "family": "amorphous insulators on silicon, germanium and other cubic channels", "design": {"channel": "SiGe3", "host": "La", "guest": "Zr", "share": 0.4, "nitrogen": 0}, "what": "one periodic stack of amorphous La₀.₆Zr₀.₄O₁.₇ and SiGe₃(001), with two interfaces", "formula": "La24Zr16Ge64O84Si24", "method": "A stack is periodic, with two abrupt interfaces on SiGe₃(001), and has no native oxide, interlayer, hydrogen or fixed charge. The insulator has just enough extra anions to take the electrons of the faces' cut bonds. The channel is an unstrained, ordered cell of eight atoms, and not a random alloy. The insulator was melted and quenched between the faces by the learned potential PET-MAD, with every mass set to 25 u, under restraints that keep the channel whole, its back bonds free of anions, the anions apart and the film unpolarised. Then r²SCAN relaxed it for up to about eight steps at one k-point, with the channel's inner planes held, and lined up the two sides by the potentials at their atoms. The insulator's edges are medians over 6 cells of the glass alone, which PET-MAD quenched and r²SCAN relaxed. They are from PBE0 with 1/ε∞ of exact exchange, in one snapshot of PET-MAD's zero-point and 300 K vibrations. The channel's edges are HSE06's at r²SCAN's lattice, with the valence edge raised as spin–orbit coupling raises r²SCAN's. The code is our DFT code, but for the channel's lattice and spin–orbit shift and the glass's ε∞, which are VASP's.", "check_against_measurements": {"summary": "This method failed its check, against internal photoemission from one group on 12 channels and photoemission from seven groups on silicon. Between channels, a change in the insulator's conduction edge over the channel's valence edge was 0.68 eV off (root mean square), where 0.5 was allowed and predicting no change gives 0.70. A change of insulator was 0.69 eV off for electrons, against 0.64, and 0.87 for holes, against 0.92. Without silica, both were about twice as far off as predicting no change. Against internal photoemission, the conduction edges of insulators other than silica lay 0.5 eV too low on silicon, on average, and 0.5 eV too high on germanium. Barriers for holes were 0.7 eV too high on average, and Al₂O₃'s and HfO₂'s on silicon 0.9 to 2.3 eV too high. Nine of the alloy channels weren't compared, SiGe among them. The channel's gap, which the barrier for electrons subtracts, is unchecked, as are the density, the permittivity and the bonds.", "properties": {}}, "caveats": ["The potential feels no long-range field, and it sets where the ions near the interface end up, and so the interface's dipole. Melting eight pairs again in r²SCAN moved their mean barriers by up to 0.7 eV, and the standard errors leave that out.", "A stack has a gap if r²SCAN gives it over 0.3 eV at its one k-point. The others are averaged in, and the mean is unsound if they are the majority.", "By our own rule, a cell is partly crystallised if its cations' strongest Bragg peak is over half a perfect crystal's. Glassy ones have 0.15 to 0.4 of it, and some lie between.", "The hybrid's gaps of these glasses can miss those of real films by about 2 eV either way. Silica's is 9.9 eV against a measured 8.9 (Afanas'ev and Stesmans, 2000)."], "this_stack": {"electron_barrier_ev": 2.657, "hole_barrier_ev": 2.073, "r2scan_gap_at_one_k_point_ev": 1.257}, "mean_of_all_stacks": {"electron_barrier_ev": 2.551, "hole_barrier_ev": 2.181, "percent_with_a_gap": 100.0}, "partly_crystallised": false, "strongest_bragg_peak_of_the_cations": 0.386, "mean_atom_of_the_channel_faces": {"bonds_to_insulator_anions": 2.0, "bonds_to_insulator_cations": 0.0, "bonds_along_the_face": 0.0, "share_with_under_four_bonds": 0.0}, "largest_force_left_ev_angstrom": 0.053, "quench_ps": 13.8, "structure_from_learned_potential": {"lattice_angstrom": [[11.229, 0.0, 0.0], [0.0, 11.229, 0.0], [0.0, 0.0, 31.503]], "sites_fractional": [["Ge", 0.0075, 0.9914, 0.4466], ["Ge", 0.2823, 0.2854, 0.4466], ["Ge", 0.0223, 0.5296, 0.4485], ["Ge", 0.2491, 0.7289, 0.447], ["Ge", 0.5409, 0.0271, 0.4472], ["Ge", 0.7351, 0.2599, 0.4405], ["Ge", 0.4965, 0.4891, 0.4422], ["Ge", 0.79, 0.7826, 0.4432], ["Ge", 0.3811, 0.1268, 0.4047], ["Ge", 0.3788, 0.6236, 0.3988], ["Ge", 0.8842, 0.1326, 0.4043], ["Ge", 0.8856, 0.631, 0.3991], ["Si", 0.1329, 0.3862, 0.4035], ["Si", 0.14, 0.8758, 0.4024], ["Si", 0.6253, 0.3835, 0.3942], ["Si", 0.6417, 0.8883, 0.4005], ["Si", 0.2558, 0.0025, 0.3589], ["Si", 0.251, 0.5018, 0.3564], ["Si", 0.76, 0.0087, 0.3569], ["Si", 0.7556, 0.5064, 0.356], ["Ge", 0.0084, 0.2578, 0.359], ["Ge", 0.0109, 0.7587, 0.3562], ["Ge", 0.4998, 0.2505, 0.3558], ["Ge", 0.5087, 0.7577, 0.3585], ["Ge", 0.1264, 0.1236, 0.3119], ["Ge", 0.3736, 0.3764, 0.3119], ["Ge", 0.1264, 0.6236, 0.3119], ["Ge", 0.3736, 0.8764, 0.3119], ["Ge", 0.6264, 0.1236, 0.3119], ["Ge", 0.8736, 0.3764, 0.3119], ["Ge", 0.6264, 0.6236, 0.3119], ["Ge", 0.8736, 0.8764, 0.3119], ["Ge", 0.0014, 0.9986, 0.2663], ["Ge", 0.2486, 0.2514, 0.2663], ["Ge", 0.0014, 0.4986, 0.2663], ["Ge", 0.2486, 0.7514, 0.2663], ["Ge", 0.5014, 0.9986, 0.2663], ["Ge", 0.7486, 0.2514, 0.2663], ["Ge", 0.5014, 0.4986, 0.2663], ["Ge", 0.7486, 0.7514, 0.2663], ["Ge", 0.3736, 0.1236, 0.2218], ["Ge", 0.3736, 0.6236, 0.2218], ["Ge", 0.8736, 0.1236, 0.2218], ["Ge", 0.8736, 0.6236, 0.2218], ["Si", 0.1264, 0.3764, 0.2218], ["Si", 0.1264, 0.8764, 0.2218], ["Si", 0.6264, 0.3764, 0.2218], ["Si", 0.6264, 0.8764, 0.2218], ["Si", 0.2486, 0.9986, 0.1782], ["Si", 0.2486, 0.4986, 0.1782], ["Si", 0.7486, 0.9986, 0.1782], ["Si", 0.7486, 0.4986, 0.1782], ["Ge", 0.0014, 0.2514, 0.1782], ["Ge", 0.0014, 0.7514, 0.1782], ["Ge", 0.5014, 0.2514, 0.1782], ["Ge", 0.5014, 0.7514, 0.1782], ["Ge", 0.1264, 0.1236, 0.1337], ["Ge", 0.3736, 0.3764, 0.1337], ["Ge", 0.1264, 0.6236, 0.1337], ["Ge", 0.3736, 0.8764, 0.1337], ["Ge", 0.6264, 0.1236, 0.1337], ["Ge", 0.8736, 0.3764, 0.1337], ["Ge", 0.6264, 0.6236, 0.1337], ["Ge", 0.8736, 0.8764, 0.1337], ["Ge", 0.0, 0.0018, 0.0877], ["Ge", 0.2508, 0.2482, 0.0898], ["Ge", 0.0021, 0.4987, 0.0872], ["Ge", 0.2476, 0.7532, 0.0859], ["Ge", 0.4991, 0.001, 0.087], ["Ge", 0.7488, 0.2541, 0.0849], ["Ge", 0.5036, 0.497, 0.0882], ["Ge", 0.7476, 0.7556, 0.0884], ["Ge", 0.3616, 0.1174, 0.0427], ["Ge", 0.3783, 0.6213, 0.0441], ["Ge", 0.8798, 0.1283, 0.0408], ["Ge", 0.8675, 0.6221, 0.0448], ["Si", 0.1408, 0.3795, 0.0462], ["Si", 0.1243, 0.8847, 0.0414], ["Si", 0.6264, 0.3831, 0.0395], ["Si", 0.6353, 0.8912, 0.0434], ["Si", 0.2147, 0.0272, 0.9944], ["Si", 0.2813, 0.475, 0.001], ["Si", 0.7808, 0.9864, 0.9963], ["Si", 0.7223, 0.5368, 0.9972], ["Ge", 0.0275, 0.2502, 0.0011], ["Ge", 0.9817, 0.7636, 0.0021], ["Ge", 0.4792, 0.2586, 0.0025], ["Ge", 0.516, 0.7486, 0.0057], ["O", 0.0116, 0.2242, 0.7502], ["Zr", 0.5319, 0.3187, 0.7338], ["O", 0.6402, 0.7977, 0.5911], ["O", 0.7864, 0.5811, 0.7026], ["La", 0.5954, 0.508, 0.8322], ["Zr", 0.1798, 0.2148, 0.7226], ["O", 0.0772, 0.0191, 0.4961], ["O", 0.7085, 0.8099, 0.7366], ["O", 0.2239, 0.2906, 0.7839], ["O", 0.9539, 0.5115, 0.6329], ["O", 0.1406, 0.0921, 0.83], ["La", 0.4053, 0.9511, 0.7164], ["O", 0.8142, 0.9523, 0.5645], ["La", 0.0955, 0.9039, 0.7901], ["La", 0.2217, 0.75, 0.9232], ["O", 0.3917, 0.1974, 0.7256], ["O", 0.7722, 0.5286, 0.5628], ["O", 0.5004, 0.272, 0.8196], ["O", 0.0253, 0.658, 0.7092], ["O", 0.1261, 0.1353, 0.9771], ["Zr", 0.0714, 0.1964, 0.5311], ["O", 0.9087, 0.7452, 0.7858], ["O", 0.2181, 0.0362, 0.7465], ["O", 0.2315, 0.7397, 0.7894], ["O", 0.3308, 0.7481, 0.4938], ["La", 0.5395, 0.7761, 0.5233], ["O", 0.7607, 0.6352, 0.8557], ["Zr", 0.148, 0.0568, 0.8924], ["La", 0.8479, 0.1012, 0.7329], ["La", 0.9881, 0.8826, 0.5469], ["La", 0.5161, 0.147, 0.6353], ["O", 0.9045, 0.8768, 0.4664], ["O", 0.2161, 0.535, 0.9606], ["O", 0.9898, 0.3374, 0.9565], ["O", 0.4167, 0.4702, 0.7258], ["O", 0.5673, 0.5587, 0.4862], ["O", 0.389, 0.5635, 0.8259], ["La", 0.737, 0.1697, 0.5405], ["Zr", 0.7489, 0.9266, 0.6244], ["La", 0.0713, 0.7046, 0.64], ["O", 0.7515, 0.0437, 0.951], ["O", 0.5575, 0.5952, 0.6468], ["O", 0.2375, 0.598, 0.6249], ["La", 0.5867, 0.6317, 0.7256], ["Zr", 0.3903, 0.757, 0.819], ["La", 0.7339, 0.4655, 0.641], ["O", 0.3791, 0.8118, 0.8776], ["O", 0.1932, 0.3257, 0.8864], ["O", 0.6332, 0.649, 0.9832], ["O", 0.443, 0.8098, 0.962], ["O", 0.956, 0.4319, 0.8784], ["O", 0.8511, 0.3184, 0.5892], ["O", 0.1792, 0.3903, 0.7037], ["O", 0.657, 0.882, 0.889], ["Zr", 0.6708, 0.1963, 0.8193], ["Zr", 0.9619, 0.4798, 0.5708], ["O", 0.5036, 0.1857, 0.9536], ["O", 0.8615, 0.803, 0.652], ["La", 0.4208, 0.302, 0.899], ["O", 0.5785, 0.938, 0.6533], ["O", 0.3318, 0.018, 0.6508], ["O", 0.7305, 0.3524, 0.487], ["O", 0.233, 0.1299, 0.5656], ["Zr", 0.8752, 0.765, 0.7181], ["Zr", 0.8094, 0.0188, 0.8851], ["O", 0.2497, 0.968, 0.9492], ["La", 0.7892, 0.3315, 0.9111], ["Zr", 0.503, 0.7618, 0.6311], ["Zr", 0.354, 0.2739, 0.5575], ["La", 0.4892, 0.972, 0.9164], ["O", 0.7855, 0.0438, 0.8168], ["O", 0.2347, 0.2461, 0.4975], ["O", 0.1152, 0.8958, 0.606], ["O", 0.7188, 0.1236, 0.6113], ["O", 0.8536, 0.2991, 0.6801], ["O", 0.7867, 0.5074, 0.953], ["Zr", 0.1012, 0.4464, 0.9155], ["Zr", 0.9026, 0.1892, 0.6326], ["O", 0.0112, 0.7145, 0.9502], ["O", 0.6446, 0.1427, 0.4639], ["O", 0.7907, 0.3141, 0.8327], ["O", 0.4327, 0.7641, 0.6927], ["O", 0.135, 0.597, 0.882], ["O", 0.9643, 0.1171, 0.8907], ["La", 0.7254, 0.8252, 0.8119], ["O", 0.5227, 0.9597, 0.4963], ["O", 0.6583, 0.1373, 0.8798], ["O", 0.5591, 0.7047, 0.7984], ["O", 0.093, 0.3692, 0.5554], ["O", 0.0401, 0.4725, 0.7882], ["O", 0.3648, 0.4471, 0.5669], ["O", 0.0904, 0.1622, 0.6641], ["O", 0.4252, 0.927, 0.7924], ["La", 0.2557, 0.6085, 0.5512], ["O", 0.039, 0.6496, 0.565], ["O", 0.8601, 0.8666, 0.9858], ["O", 0.1346, 0.8937, 0.8762], ["O", 0.5729, 0.3316, 0.672], ["O", 0.008, 0.1105, 0.5839], ["O", 0.6297, 0.4472, 0.7638], ["La", 0.3525, 0.4526, 0.6519], ["O", 0.3748, 0.3753, 0.9807], ["Zr", 0.1811, 0.0584, 0.6204], ["La", 0.3422, 0.1258, 0.8057], ["La", 0.2557, 0.5004, 0.7736], ["O", 0.3449, 0.2632, 0.6218], ["O", 0.3981, 0.3827, 0.466], ["La", 0.9703, 0.613, 0.836], ["O", 0.5981, 0.4001, 0.8959], ["O", 0.4068, 0.7424, 0.579], ["O", 0.8532, 0.0407, 0.665], ["O", 0.9309, 0.5068, 0.4943], ["O", 0.88, 0.859, 0.8738], ["O", 0.9573, 0.9253, 0.7361], ["O", 0.9159, 0.1994, 0.5049], ["La", 0.032, 0.281, 0.8233], ["La", 0.97, 0.4555, 0.7141], ["O", 0.337, 0.1062, 0.8826], ["Zr", 0.7472, 0.5283, 0.5031], ["La", 0.7831, 0.7278, 0.9201], ["O", 0.6514, 0.1801, 0.753], ["O", 0.1375, 0.6257, 0.4694], ["O", 0.7461, 0.7138, 0.4916], ["O", 0.5161, 0.2077, 0.5621]]}, "structure_after_r2scan": {"lattice_angstrom": [[11.229, 0.0, 0.0], [0.0, 11.229, 0.0], [0.0, 0.0, 31.503]], "sites_fractional": [["Ge", 0.9953, 0.9849, 0.4449], ["Ge", 0.2721, 0.2805, 0.4452], ["Ge", 0.012, 0.5274, 0.4466], ["Ge", 0.2383, 0.7258, 0.4461], ["Ge", 0.5326, 0.0204, 0.4462], ["Ge", 0.7283, 0.2528, 0.4405], ["Ge", 0.4856, 0.4837, 0.4419], ["Ge", 0.7783, 0.7758, 0.4416], ["Ge", 0.3748, 0.1236, 0.4047], ["Ge", 0.3712, 0.6215, 0.3987], ["Ge", 0.8789, 0.1314, 0.4042], ["Ge", 0.8781, 0.6284, 0.3977], ["Si", 0.127, 0.3848, 0.4029], ["Si", 0.1331, 0.8747, 0.4021], ["Si", 0.6205, 0.3802, 0.3949], ["Si", 0.6343, 0.8847, 0.3995], ["Si", 0.2523, 0.9997, 0.3581], ["Si", 0.2476, 0.4992, 0.3556], ["Si", 0.7563, 0.006, 0.3565], ["Si", 0.7507, 0.5017, 0.3554], ["Ge", 0.0049, 0.2549, 0.3583], ["Ge", 0.0075, 0.7558, 0.3557], ["Ge", 0.4963, 0.2472, 0.3557], ["Ge", 0.5043, 0.7536, 0.3577], ["Ge", 0.1264, 0.1236, 0.3119], ["Ge", 0.3736, 0.3764, 0.3119], ["Ge", 0.1264, 0.6236, 0.3119], ["Ge", 0.3736, 0.8764, 0.3119], ["Ge", 0.6264, 0.1236, 0.3119], ["Ge", 0.8736, 0.3764, 0.3119], ["Ge", 0.6264, 0.6236, 0.3119], ["Ge", 0.8736, 0.8764, 0.3119], ["Ge", 0.0014, 0.9986, 0.2663], ["Ge", 0.2486, 0.2514, 0.2663], ["Ge", 0.0014, 0.4986, 0.2663], ["Ge", 0.2486, 0.7514, 0.2663], ["Ge", 0.5014, 0.9986, 0.2663], ["Ge", 0.7486, 0.2514, 0.2663], ["Ge", 0.5014, 0.4986, 0.2663], ["Ge", 0.7486, 0.7514, 0.2663], ["Ge", 0.3736, 0.1236, 0.2218], ["Ge", 0.3736, 0.6236, 0.2218], ["Ge", 0.8736, 0.1236, 0.2218], ["Ge", 0.8736, 0.6236, 0.2218], ["Si", 0.1264, 0.3764, 0.2218], ["Si", 0.1264, 0.8764, 0.2218], ["Si", 0.6264, 0.3764, 0.2218], ["Si", 0.6264, 0.8764, 0.2218], ["Si", 0.2486, 0.9986, 0.1782], ["Si", 0.2486, 0.4986, 0.1782], ["Si", 0.7486, 0.9986, 0.1782], ["Si", 0.7486, 0.4986, 0.1782], ["Ge", 0.0014, 0.2514, 0.1782], ["Ge", 0.0014, 0.7514, 0.1782], ["Ge", 0.5014, 0.2514, 0.1782], ["Ge", 0.5014, 0.7514, 0.1782], ["Ge", 0.1264, 0.1236, 0.1337], ["Ge", 0.3736, 0.3764, 0.1337], ["Ge", 0.1264, 0.6236, 0.1337], ["Ge", 0.3736, 0.8764, 0.1337], ["Ge", 0.6264, 0.1236, 0.1337], ["Ge", 0.8736, 0.3764, 0.1337], ["Ge", 0.6264, 0.6236, 0.1337], ["Ge", 0.8736, 0.8764, 0.1337], ["Ge", 0.9987, 0.001, 0.0884], ["Ge", 0.2507, 0.2461, 0.0899], ["Ge", 0.0009, 0.4982, 0.0879], ["Ge", 0.2475, 0.7506, 0.0866], ["Ge", 0.4985, 0.9993, 0.0873], ["Ge", 0.747, 0.2529, 0.0858], ["Ge", 0.5014, 0.4958, 0.0883], ["Ge", 0.7476, 0.7538, 0.0884], ["Ge", 0.3564, 0.1093, 0.0425], ["Ge", 0.371, 0.6148, 0.0436], ["Ge", 0.8728, 0.1231, 0.0416], ["Ge", 0.8629, 0.6157, 0.0446], ["Si", 0.1341, 0.3739, 0.0469], ["Si", 0.1186, 0.8768, 0.0428], ["Si", 0.6198, 0.3752, 0.0397], ["Si", 0.6301, 0.885, 0.0431], ["Si", 0.2057, 0.0157, 0.9951], ["Si", 0.2719, 0.4662, 0.0007], ["Si", 0.7747, 0.981, 0.9965], ["Si", 0.7158, 0.5273, 0.998], ["Ge", 0.021, 0.2421, 0.0029], ["Ge", 0.9741, 0.7592, 0.0028], ["Ge", 0.471, 0.2501, 0.002], ["Ge", 0.5102, 0.7411, 0.006], ["O", 0.991, 0.2064, 0.7484], ["Zr", 0.513, 0.3011, 0.7312], ["O", 0.6231, 0.78, 0.5909], ["O", 0.7659, 0.5663, 0.7007], ["La", 0.579, 0.4931, 0.8318], ["Zr", 0.158, 0.1965, 0.7205], ["O", 0.0636, 0.0095, 0.4944], ["O", 0.6861, 0.7927, 0.7358], ["O", 0.2038, 0.2709, 0.7818], ["O", 0.9367, 0.497, 0.6316], ["O", 0.1231, 0.0719, 0.8279], ["La", 0.3868, 0.9377, 0.7135], ["O", 0.7915, 0.9375, 0.5625], ["La", 0.0791, 0.8843, 0.7869], ["La", 0.2087, 0.7328, 0.9213], ["O", 0.3729, 0.1811, 0.7235], ["O", 0.758, 0.5203, 0.561], ["O", 0.4805, 0.252, 0.8222], ["O", 0.0058, 0.6458, 0.7073], ["O", 0.1186, 0.1264, 0.9808], ["Zr", 0.0522, 0.1847, 0.5288], ["O", 0.8858, 0.7203, 0.7837], ["O", 0.1964, 0.0198, 0.7429], ["O", 0.2069, 0.715, 0.7904], ["O", 0.3195, 0.7432, 0.4928], ["La", 0.5269, 0.7694, 0.523], ["O", 0.7466, 0.6193, 0.8567], ["Zr", 0.1345, 0.038, 0.8902], ["La", 0.8262, 0.0852, 0.7315], ["La", 0.9663, 0.8703, 0.5445], ["La", 0.4916, 0.1334, 0.6322], ["O", 0.8915, 0.8712, 0.4638], ["O", 0.2042, 0.5204, 0.96], ["O", 0.9801, 0.3241, 0.9578], ["O", 0.3982, 0.4528, 0.7241], ["O", 0.554, 0.5536, 0.4862], ["O", 0.3717, 0.5445, 0.8245], ["La", 0.7175, 0.1578, 0.5394], ["Zr", 0.7274, 0.9142, 0.6229], ["La", 0.0485, 0.6934, 0.6381], ["O", 0.7486, 0.0408, 0.9513], ["O", 0.5363, 0.5793, 0.6459], ["O", 0.2205, 0.5922, 0.6244], ["La", 0.5648, 0.6144, 0.7246], ["Zr", 0.3707, 0.7367, 0.8175], ["La", 0.7125, 0.451, 0.639], ["O", 0.37, 0.7913, 0.8764], ["O", 0.183, 0.3081, 0.8863], ["O", 0.6279, 0.6403, 0.9848], ["O", 0.436, 0.7988, 0.9623], ["O", 0.9439, 0.4095, 0.8777], ["O", 0.8278, 0.3058, 0.5876], ["O", 0.1598, 0.3734, 0.702], ["O", 0.6494, 0.8698, 0.8919], ["Zr", 0.6515, 0.1807, 0.819], ["Zr", 0.9435, 0.4675, 0.5698], ["O", 0.4896, 0.1735, 0.9538], ["O", 0.8398, 0.7913, 0.6512], ["La", 0.4067, 0.2827, 0.8968], ["O", 0.5565, 0.9242, 0.6512], ["O", 0.3079, 0.005, 0.6482], ["O", 0.7171, 0.345, 0.4866], ["O", 0.2114, 0.1181, 0.5625], ["Zr", 0.8513, 0.7461, 0.7165], ["Zr", 0.7957, 0.0041, 0.884], ["O", 0.2344, 0.9546, 0.9497], ["La", 0.772, 0.3156, 0.9103], ["Zr", 0.484, 0.7467, 0.6303], ["Zr", 0.3325, 0.2639, 0.5552], ["La", 0.475, 0.9563, 0.9147], ["O", 0.7664, 0.0282, 0.8166], ["O", 0.2171, 0.2407, 0.4951], ["O", 0.0938, 0.8838, 0.6029], ["O", 0.6971, 0.1092, 0.61], ["O", 0.8331, 0.2865, 0.6782], ["O", 0.7774, 0.4934, 0.9538], ["Zr", 0.0881, 0.4271, 0.9148], ["Zr", 0.8811, 0.1761, 0.6312], ["O", 0.0041, 0.7099, 0.9515], ["O", 0.6376, 0.1344, 0.4618], ["O", 0.771, 0.2989, 0.8325], ["O", 0.4143, 0.7495, 0.6918], ["O", 0.1171, 0.5805, 0.8824], ["O", 0.9522, 0.0995, 0.8901], ["La", 0.711, 0.8074, 0.8109], ["O", 0.5164, 0.9543, 0.4954], ["O", 0.6435, 0.1225, 0.8801], ["O", 0.5416, 0.6885, 0.7986], ["O", 0.0714, 0.3553, 0.5537], ["O", 0.0217, 0.4537, 0.7868], ["O", 0.3419, 0.437, 0.5649], ["O", 0.0678, 0.1481, 0.6619], ["O", 0.3954, 0.9061, 0.7898], ["La", 0.2386, 0.6035, 0.5507], ["O", 0.0209, 0.6368, 0.5634], ["O", 0.8534, 0.8611, 0.9868], ["O", 0.1233, 0.8742, 0.8753], ["O", 0.5538, 0.3141, 0.6699], ["O", 0.9852, 0.0999, 0.5813], ["O", 0.6084, 0.4271, 0.7633], ["La", 0.3288, 0.4391, 0.6508], ["O", 0.3666, 0.3669, 0.9821], ["Zr", 0.1588, 0.0467, 0.6173], ["La", 0.3236, 0.1073, 0.8034], ["La", 0.2371, 0.4811, 0.7723], ["O", 0.3208, 0.2505, 0.6193], ["O", 0.3883, 0.3759, 0.4652], ["La", 0.9562, 0.5936, 0.8342], ["O", 0.5826, 0.387, 0.8961], ["O", 0.3905, 0.7341, 0.5773], ["O", 0.8325, 0.0274, 0.6634], ["O", 0.9175, 0.499, 0.491], ["O", 0.8683, 0.8448, 0.8718], ["O", 0.9306, 0.9077, 0.7369], ["O", 0.8967, 0.1844, 0.5011], ["La", 0.0137, 0.2616, 0.8216], ["La", 0.9526, 0.4409, 0.712], ["O", 0.3221, 0.0852, 0.8807], ["Zr", 0.7342, 0.5211, 0.5014], ["La", 0.7753, 0.7146, 0.9194], ["O", 0.6285, 0.1622, 0.7531], ["O", 0.1237, 0.626, 0.4682], ["O", 0.734, 0.7071, 0.4897], ["O", 0.4951, 0.198, 0.5596]]}, "definitions": "The barrier for holes is the channel's valence edge less the insulator's, and that for electrons is the insulator's conduction edge less the channel's. By our own rule, the glass's valence edge passes over one filled level for every 20 anions, which in oxides usually puts it 0.2 to 0.7 eV under the highest, and with nitrogen can put it further. Its conduction edge passes over up to as many empty levels that are spread over fewer than ten atoms.", "run_times": ["r²SCAN and HSE06 on the channel's crystal in our DFT code (8 atoms): 227 s on 16 vCPUs (AMD EPYC).", "melt, quench and vibrations of the glass with PET-MAD, 6 runs (100 atoms): 2,197 to 2,716 s each on 4 vCPUs (AMD EPYC).", "r²SCAN relaxation of the glass in our DFT code, 6 runs (100 atoms): 167 to 1,066 s each on 16 vCPUs (AMD EPYC, Intel Xeon).", "levels of the glass in our DFT code, once with HSE06 and twice with dielectric-dependent PBE0, 6 runs (100 atoms): 274 to 711 s each on 16 vCPUs (AMD EPYC, Intel Xeon).", "melt and quench of the insulator on the channel with PET-MAD, 10 runs (212 atoms): 461 to 1,265 s each on 16 vCPUs (AMD EPYC, Intel Xeon).", "r²SCAN relaxation of the stack in our DFT code, 10 runs (212 atoms): 205 to 737 s each on 16 vCPUs (AMD EPYC, Intel Xeon)."]}